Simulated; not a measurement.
{"formula": "Zr3Sn2Se8", "space_group": "C2/m", "property": "point defect", "of": {"defect": "Sn vacancy"}, "method": {"name": "HSE06 supercell at one k-point, with the atoms held where r²SCAN+rVV10 left them after a search in PBEsol, and corrected for its size", "program": "VASP 6.6.1, with our DFT code for the band gap and the permittivities, our DFT code for the step to the valence-band top, and pydefect 0.10.1 for the correction", "known_error": "This sort of defect wasn't checked systematically, but donors' levels deeper than 0.1 eV were 0.3 eV from measured ones on average, and anion vacancies' 0.5 eV. Any check of this hybrid's levels against measurement, here or in the notes, used r²SCAN's step from the supercell's highest filled level to the valence-band top. None was repeated with the hybrid's own step, which is used here. That step is calculated in our DFT code, and is taken to be the same in VASP."}, "notes": ["Charges from +4 to −2 were calculated, in a supercell of 52 atoms whose images lie 10.2 Å apart. There, at one mean-value k-point, away from Γ, VASP relaxed 38 defect structures with PBEsol, and then, with r²SCAN+rVV10, the best at each charge that the defect held. A relaxation stops, often at its first step in the second functional, once it is predicted to gain under 4 meV more in the first or 8 meV in the second, and that gain is counted. One that runs out of steps may have up to 50 meV left. The size correction (after Kumagai and Oba) uses a static permittivity of 35 to 97 by axis."], "caution": "Some of these results are doubtful; see the notes after them.", "structure": {"cell": {"a": 14.494, "b": 7.68, "c": 6.749, "beta": 107.25}, "sites": [["Zr", "2a", 0, 0, 0], ["Zr", "4h", 0, 0.2623, 0.5], ["Sn", "4i", 0.2513, 0, 0.8341], ["Se", "4i", 0.1093, 0, 0.3982], ["Se", "4i", 0.3835, 0, 0.5614], ["Se", "8j", 0.1119, 0.2426, 0.9013]], "relaxed_in": "r²SCAN+rVV10", "starting_structure": "a calculated one from the Alexandria database"}, "values": {"host_band_gap_eV": 0.9, "stable_charges": [0, -2], "transition_levels": [{"charges": "0/-2", "above_valence_band_eV": 0.22, "below_conduction_band_eV": 0.68}]}, "ground_state": {"method": "r²SCAN+rVV10", "program": "our DFT code", "energy_above_hull_meV_per_atom": 82, "magnetic_order": "none"}, "notes_on_the_results": {"notes": ["VASP then ran HSE06 on two of the defect's structures and on the perfect cell, with the atoms held. Those are the states that were stable in r²SCAN or might become so, and the hybrid hasn't tested any other charge. The valence-band top is the perfect cell's highest level, moved by HSE06's own step from its k-point to the true top, and the gap of 0.9 eV is HSE06's by our DFT code. These values leave out spin–orbit coupling, which hardly changes the ground state's gap. The step from the perfect cell's highest filled level to the valence-band top is 0.50 eV, by two HSE06 runs in our DFT code on r²SCAN+rVV10's structures: the perfect supercell at its one k-point, and the crystal's own cell on a k-mesh. Having only one k-point shifts that level, usually downwards through the exact exchange, and counting the step from it cancels that error.", "A hybrid can put a charge's structures and spins in another order than r²SCAN+rVV10 does, and tends to favour bonds between anions. So any other one that r²SCAN+rVV10 had relaxed was to be repeated too, if by r²SCAN+rVV10's differences of energy it would come within 0.2 eV of being stable in HSE06, within 0.5 eV at a charge that HSE06 hadn't yet run, or within 0.8 eV where it has more such bonds than r²SCAN+rVV10's choice. None came so near.", "As the Fermi level rises through the gap, the defect's charge goes from 0 to −2. (0/−2) lies 0.22 eV above the valence-band top and 0.68 eV below the conduction-band bottom. It takes more than one electron at once (negative U), and there the charge −1 lies 0.21 eV higher by a hydrogen-like estimate. No positive state was found to be stable in the gap.", "Counting from the valence-band top, the study from r²SCAN+rVV10's energies, in the same gap, has (0/−2) at 0.05 eV.", "At a charge of −2, its 6 nearest Se (at first 2.88 to 3.05 Å away) move by under 0.05 Å on average. At a charge of 0, its 6 nearest Se (at first 2.88 to 3.05 Å away) move by up to 0.1 Å outwards and 0.6 Å inwards, and two Se have formed a bond of 2.40 Å.", "At a charge of +2 at least one starting structure didn't settle, or rearranged the whole cell, and is left out. At a charge of 0 or above, the vacancy's holes can bond the anions around it in many ways. So further starting structures brought those anions together, or moved one towards the empty site. The most promising new structures, if any, were also relaxed in r²SCAN+rVV10, and count where it finds them clearly lower. A still lower one isn't ruled out.", "The remaining notes are on the crystal's structure and ground state.", "At its size, the gap in r²SCAN+rVV10 is typically 20 to 40% too narrow, by our tests, and can be under half the real one."]}, "run_times": {"this_property": ["Our DFT code, r²SCAN single point, 2 runs (13 atoms): 13 s (30 k-points) and 20 s (120 k-points) on 4 vCPUs (Intel Xeon).", "Our DFT code, r²SCAN single point with band energies, 2 runs (13 atoms, 72 k-points): 12 s (bands at 37 k-points) and 16 s (bands at 117 k-points) on 16 vCPUs (AMD EPYC).", "Our DFT code, r²SCAN single point with band energies, 2 runs (13 atoms): 17 s (60 k-points, bands at 4 k-points) and 19 s (72 k-points, bands at 17 k-points) on 4 vCPUs.", "Our DFT code, HSE06 single point with band energies (13 atoms, 48 k-points, bands at 3 k-points): 7.1 min on 16 vCPUs (Intel Xeon).", "Our DFT code, r²SCAN DFPT Γ-point phonons, permittivity and Born charges with their ground state (13 atoms, 72 k-points, 252-point k-mesh for the density and further k-points of its own for the field's response): 5.4 min on 16 vCPUs (Intel Xeon).", "pydefect, finite-size charge corrections, 34 runs: 2 to 7 s each on 4 vCPUs, summing to 90 s.", "Our DFT code, HSE06 single point of the perfect supercell for the step to the valence-band top (52 atoms, 1 k-point): 15 s on 16 vCPUs (Intel Xeon).", "Our DFT code, HSE06 single point with band edges for the step to the valence-band top (13 atoms, 64 k-points): 18 s on 16 vCPUs (Intel Xeon).", "Its runs, timed or not, include those on the perfect crystal, and the semilocal search for the defect's structures."]}}